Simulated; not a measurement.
{"formula": "AgBr", "space_group": "Fm-3m", "property": "the electronic and static permittivities, Born charges and optical vibrations at Γ", "method": {"name": "the dielectric response, starting from the crystal as relaxed in HSEsol", "program": "our DFT code", "run_in": "HSEsol", "as_run": ["Our DFT code calculated the response to a field and the vibrations at Γ by perturbation theory in HSEsol, for the relaxed crystal."], "by_quantity": ["birefringence: HSEsol, of the electrons alone, at long wavelengths; in size", "refractive index: HSEsol, of the electrons alone, at long wavelengths"], "in_general": "Perturbation theory gives the electronic permittivity and, except in most magnets, the Born charges. Where it can't take the ground state's functional, another stands in. Harmonic vibrations give the ions' part. Against measurements, r²SCAN's electronic permittivity was typically 5% off (HSE06's 2%), at worst 31% high or 66% low, and the top frequency 3%. Across 120 crystals, r²SCAN's static permittivity was typically 4% off below 20, and 21% above. Our DFT code gives the electrons' response and force constants. A repeat uses VASP. Our own scripts take slopes where runs give only forces or Berry phases, impose symmetry and sum rules, find the modes, and apply Gonze and Lee's formulas."}, "notes": ["Our DFT code calculated the response to a field and the vibrations at Γ by perturbation theory in HSEsol, for the relaxed crystal."], "values": {"electronic_permittivity": 5.15, "static_permittivity": 13.0, "refractive_index": 2.269, "birefringence": 0, "lowest_optical_vibration_at_Γ_in_cm⁻¹": 82, "highest_vibration_at_Γ_without_the_longitudinal_shift_in_cm⁻¹": 82, "highest_vibration_at_Γ_with_the_longitudinal_shift_in_cm⁻¹": 130}, "structure": {"cell": {"a": 5.711}, "sites": [["Ag", "4a", 0, 0, 0], ["Br", "4b", 0.5, 0.5, 0.5]], "relaxed_in": "HSEsol", "starting_structure": "a measured one from the Crystallography Open Database"}, "notes_on_the_results": {"notes": ["Electronic permittivity ε∞, with the ions held: 5.15. Well below the gap and above the vibrations, the mean gives a refractive index of 2.269.", "Born charges in e, as means over directions: Ag +1.51, Br −1.51.", "Static permittivity, with the ions free and the cell held: 13.0. The ions' part comes from the vibration at 82 cm⁻¹, whose kinetic energy is 57% Br and 43% Ag.", "Optical vibrations at Γ, without the longitudinal shift, in cm⁻¹: 82* (×3). Those marked * are infrared-active. With the field that a long polar wave brings, the highest frequency in any direction is 130 cm⁻¹."]}, "run_times": {"this_calculation": ["Our DFT code, HSEsol DFPT Γ-point phonons with their ground state (2 atoms, 6×6×6 k-mesh): 33 s on 16 vCPUs (Intel Xeon).", "Our DFT code, HSEsol single point (2 atoms, 4×4×4 k-mesh): 5 s on 16 vCPUs (Intel Xeon).", "Our DFT code, HSEsol DFPT permittivity and Born charges with their ground state (2 atoms, 4×4×4 k-mesh, 4×4×4 k-mesh for the field's response in a reduced basis, 3×3×3 k-mesh for the exact exchange in that response): 17 s on 16 vCPUs (Intel Xeon).", "Together these used 15 vCPU-minutes."]}}